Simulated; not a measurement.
{"formula": "C6H16N4O6", "space_group": "P2_1/c", "property": "spin–orbit splittings at the band edges", "method": {"name": "r²SCAN with spin–orbit coupling", "program": "dft", "known_error": "In our tests on 11 semiconductors with no atom heavier than tellurium, r²SCAN's split-off energies were typically 5% under the measured ones (in Carrier and Wei, arXiv:cond-mat/0403409), while its gaps are usually too narrow, and its spin splittings have had only one test against measurement (Sakano et al., arXiv:1205.3005)."}, "notes": ["The bands, and so the gap, were made self-consistent with spin–orbit coupling, with no atom moved.", "The crystal has an inversion, which with time reversal keeps every level twofold, so no band's spins are split.", "Coordinates of k are in the reciprocal axes of the conventional cell.", "The remaining notes are on the crystal's structure and ground state.", "In a crystal of molecules, the gap in r²SCAN+rVV10 was typically 35 to 45% narrower than by G₀W₀ in our tests."], "values": {"r²SCAN_gap_without_the_coupling_eV": 4.13, "r²SCAN_gap_with_the_coupling_eV": 4.13, "valence_top_at": "near k = (0, 0.17, 0)", "conduction_bottom_at": "near k = (0.5, 0.33, 0)", "valence_spin_splitting_meV": 0, "valence_spin_splitting_coefficient_α_eV_Å": 0, "conduction_spin_splitting_meV": 0, "conduction_spin_splitting_coefficient_α_eV_Å": 0}, "structure": {"cell": {"a": 6.938, "b": 9.831, "c": 8.209, "beta": 117.59}, "sites": [["C", "4e", 0.145, 0.1177, 0.0353], ["C", "4e", 0.219, 0.5115, 0.6486], ["C", "4e", 0.3307, 0.1853, 0.018], ["H", "4e", 0.0311, 0.0224, 0.7807], ["H", "4e", 0.0889, 0.6742, 0.7236], ["H", "4e", 0.071, 0.188, 0.0932], ["H", "4e", 0.2924, 0.5823, 0.591], ["H", "4e", 0.2723, 0.2271, 0.4269], ["H", "4e", 0.3367, 0.4881, 0.7901], ["H", "4e", 0.4088, 0.1143, 0.9648], ["H", "4e", 0.45, 0.2228, 0.1518], ["O", "4e", 0.1373, 0.6349, 0.2336], ["O", "4e", 0.2358, 0.0333, 0.618], ["O", "4e", 0.2614, 0.674, 0.0386], ["N", "4e", 0.0328, 0.5837, 0.6528], ["N", "4e", 0.2119, 0.5911, 0.1279]], "relaxed_in": "r²SCAN+rVV10", "starting_structure": "a measured one from the Crystallography Open Database"}, "ground_state": {"method": "r²SCAN+rVV10", "program": "dft", "energy_above_hull_meV_per_atom": 377, "magnetic_order": "none"}, "notes_on_the_results": {"notes": ["Without the coupling, neither edge is a threefold level that lies clear of the other bands, so no split-off energy is given.", "The remaining notes are on the crystal's structure and ground state.", "Its volume ends 6% smaller than in the measured structure from which it began. The calculation leaves out thermal and zero-point expansion."]}, "run_times": {"this_property": ["r²SCAN single point, 2 runs (64 atoms): 6 s (20 k-points) and 26 s (90 k-points) on 16 vCPUs (Intel Xeon).", "r²SCAN single point with band energies, 2 runs (64 atoms, 20 k-points): 15 s (bands at 44 k-points) and 22 s (bands at 71 k-points) on 16 vCPUs (Intel Xeon).", "r²SCAN+SOC single point with band energies (64 atoms, 20 k-points, with a search for the band edges over many further k-points): 33 s on 16 vCPUs (Intel Xeon).", "Together these used 27 vCPU-minutes."]}}